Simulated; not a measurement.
{"series": "Ions by the loss of CO from Mo(CO)ₙ, in the gas", "what_changes": "the number of CO ligands, n", "about": "These values are gathered from the members' own records, and the series may have further members that aren't given here. A pair of members is compared in the methods that have both. The methods disagree on it if two put it in opposite orders, each by more than any stated margin, and it's otherwise too close to tell if one is within that margin. Signs are counted likewise. A percentage is null where the mean size is within the margin. Agreement between methods doesn't show that they're right.", "quantities": [{"quantity": "the threshold at 0 K of dissociative ionisation, in eV", "methods_and_checks": ["A threshold is the least energy that an electron has to bring for the parts at rest, with no barrier or resonance calculated, and a negative one means that the step gives out energy. Single points in PySCF, in a triple-zeta basis with diffuse functions (quadruple zeta for CCSD(T)), on ωB97X-D3(BJ) structures, with a shared spin–orbit shift and, unless the value is vertical, zero-point energy. A member may never have been made. Each ion has the lowest form that any start reached. Other isomers weren't searched for, and may lie lower. The check that follows covers only the members that are marked as within it. On 16 measured thresholds of dissociative ionisation (of halomethanes, three hydrides and three carbonyls), ωB97M-V is off by a mean of 0.25 eV (2.1%), which passes the limit of 3% that was set beforehand, as do its trends."], "members": [{"member": "e⁻ + Mo(CO) → Mo⁺ + CO + 2 e⁻", "ωB97M-V": 7.19, "PBE0-D3(BJ)": 7.76, "r²SCAN-D4": 8.12, "B2GP-PLYP-D3(BJ)": 7.41, "CCSD(T)": 7.39}, {"member": "e⁻ + Mo(CO)2 → Mo(CO)⁺ + CO + 2 e⁻", "note": "CCSD(T) is unsure, since its triples move it by 0.85 eV for this value. The singlet of Mo(CO)2 lies too close to its triplet to be sure of its spin.", "ωB97M-V": 7.72, "PBE0-D3(BJ)": 8.34, "r²SCAN-D4": 8.65, "B2GP-PLYP-D3(BJ)": 8.38, "CCSD(T)": 8.02}, {"member": "e⁻ + Mo(CO)3 → Mo(CO)2⁺ + CO + 2 e⁻", "note": "ωB97M-V is 0.38 eV from CCSD(T) for this value, so the main value is unsure. CCSD(T) is unsure, since its triples move it by 1.11 eV for this value.", "ωB97M-V": 8.99, "PBE0-D3(BJ)": 9.77, "r²SCAN-D4": 10.12, "B2GP-PLYP-D3(BJ)": 9.89, "CCSD(T)": 9.37}, {"member": "e⁻ + Mo(CO)6 → Mo(CO)5⁺ + CO + 2 e⁻", "note": "ωB97M-V lies 0.61 eV outside the other functionals' range for this value, so the main value is unsure. In smaller compounds of transition metals where it did so, CCSD(T) usually lay towards the others.", "ωB97M-V": 9.43, "PBE0-D3(BJ)": 10.04, "r²SCAN-D4": 10.24, "B2GP-PLYP-D3(BJ)": 10.17}], "agreement": {"margin": 0.05, "all methods": {"on_each_member's_sign": {"agree": 4, "disagree": 0}, "on_each_pair's_order": {"agree": 6, "disagree": 0}}, "PBE0-D3(BJ) against ωB97M-V": {"on_each_member's_sign": {"agree": 4, "disagree": 0}, "on_each_pair's_order": {"agree": 6, "disagree": 0}, "mean_difference": 0.645, "mean_absolute_difference_as_percent_of_the_mean_size": 7.7, "mean_absolute_difference_in_changes_between_members_as_percent_of_their_mean_size": 8.0}, "r²SCAN-D4 against ωB97M-V": {"on_each_member's_sign": {"agree": 4, "disagree": 0}, "on_each_pair's_order": {"agree": 6, "disagree": 0}, "mean_difference": 0.95, "mean_absolute_difference_as_percent_of_the_mean_size": 11.4, "mean_absolute_difference_in_changes_between_members_as_percent_of_their_mean_size": 12.0}, "B2GP-PLYP-D3(BJ) against ωB97M-V": {"on_each_member's_sign": {"agree": 4, "disagree": 0}, "on_each_pair's_order": {"agree": 6, "disagree": 0}, "mean_difference": 0.63, "mean_absolute_difference_as_percent_of_the_mean_size": 7.6, "mean_absolute_difference_in_changes_between_members_as_percent_of_their_mean_size": 26.5}, "CCSD(T) against ωB97M-V": {"on_each_member's_sign": {"agree": 3, "disagree": 0}, "on_each_pair's_order": {"agree": 3, "disagree": 0}, "mean_difference": 0.293, "mean_absolute_difference_as_percent_of_the_mean_size": 3.7, "mean_absolute_difference_in_changes_between_members_as_percent_of_their_mean_size": 10.0}}}, {"quantity": "the threshold at 0 K of dissociative attachment, with the electron on what remains, in eV", "methods_and_checks": ["A threshold is the least energy that an electron has to bring for the parts at rest, with no barrier or resonance calculated, and a negative one means that the step gives out energy. Single points in PySCF, in a triple-zeta basis with diffuse functions (quadruple zeta for CCSD(T)), on ωB97X-D3(BJ) structures, with a shared spin–orbit shift and, unless the value is vertical, zero-point energy. A member may never have been made. Each ion has the lowest form that any start reached. Other isomers weren't searched for, and may lie lower. Thresholds of attachment aren't checked against measurements."], "members": [{"member": "e⁻ + Mo(CO) → Mo⁻ + CO", "ωB97M-V": -0.34, "PBE0-D3(BJ)": 0.22, "r²SCAN-D4": 0.32, "B2GP-PLYP-D3(BJ)": -0.13, "CCSD(T)": -0.4}, {"member": "e⁻ + Mo(CO)2 → Mo(CO)⁻ + CO", "note": "The methods disagree on the spin of Mo(CO)⁻: the doublet is lower in B2GP-PLYP-D3(BJ), by up to 0.11 eV. The relaxed Mo(CO)⁻ is taken as the quartet in every method. The singlet of Mo(CO)2 lies too close to its triplet to be sure of its spin. Its own record has more doubts.", "ωB97M-V": 0.72, "PBE0-D3(BJ)": 1.13, "r²SCAN-D4": 1.25, "B2GP-PLYP-D3(BJ)": 1.38, "CCSD(T)": 0.71}, {"member": "e⁻ + Mo(CO)3 → Mo(CO)2⁻ + CO", "ωB97M-V": 1.28, "PBE0-D3(BJ)": 1.43, "r²SCAN-D4": 1.41, "B2GP-PLYP-D3(BJ)": 1.42, "CCSD(T)": 1.1}, {"member": "e⁻ + Mo(CO)6 → Mo(CO)5⁻ + CO", "ωB97M-V": -0.2, "PBE0-D3(BJ)": -0.27, "r²SCAN-D4": -0.39, "B2GP-PLYP-D3(BJ)": -0.19}], "agreement": {"margin": 0.05, "all methods": {"on_each_member's_sign": {"agree": 3, "disagree": 1}, "on_each_pair's_order": {"agree": 4, "disagree": 1, "too_close_to_tell": 1}}, "PBE0-D3(BJ) against ωB97M-V": {"on_each_member's_sign": {"agree": 3, "disagree": 1}, "on_each_pair's_order": {"agree": 5, "disagree": 1}, "mean_difference": 0.262, "mean_absolute_difference_as_percent_of_the_mean_size": 46.9, "mean_absolute_difference_in_changes_between_members_as_percent_of_their_mean_size": 37.2}, "r²SCAN-D4 against ωB97M-V": {"on_each_member's_sign": {"agree": 3, "disagree": 1}, "on_each_pair's_order": {"agree": 5, "disagree": 1}, "mean_difference": 0.282, "mean_absolute_difference_as_percent_of_the_mean_size": 59.4, "mean_absolute_difference_in_changes_between_members_as_percent_of_their_mean_size": 51.0}, "B2GP-PLYP-D3(BJ) against ωB97M-V": {"on_each_member's_sign": {"agree": 4, "disagree": 0}, "on_each_pair's_order": {"agree": 4, "disagree": 1, "too_close_to_tell": 1}, "mean_difference": 0.255, "mean_absolute_difference_as_percent_of_the_mean_size": 40.2, "mean_absolute_difference_in_changes_between_members_as_percent_of_their_mean_size": 34.9}, "CCSD(T) against ωB97M-V": {"on_each_member's_sign": {"agree": 3, "disagree": 0}, "on_each_pair's_order": {"agree": 3, "disagree": 0}, "mean_difference": -0.0833, "mean_absolute_difference_as_percent_of_the_mean_size": 10.7, "mean_absolute_difference_in_changes_between_members_as_percent_of_their_mean_size": 10.5}}}]}